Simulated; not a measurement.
{"film": "amorphous In–Hf oxide (In:Hf = 5:1)", "defect": "one H in an oxygen vacancy", "series": "Single H atoms in oxygen vacancies in amorphous In–Hf oxide (In:Hf = 5:1), from site to site", "method": "Plane-wave PAW DFT in our DFT code, at the one k-point (¼, ¼, ¼) and at the film's own fixed lattice. r²SCAN found the structures, with the middle of a smooth cutoff at 330 eV in the searches and then at 540 eV. HSE06, DD-PBE0 and HISS are single points at those structures, at 510 eV. DD-PBE0 has 1/ε∞ = 0.243 of exact exchange, by the film's calculated ε∞, and HISS is a double range-separated hybrid. An even number of electrons was relaxed without spin, and then tested for a lower magnetic state in r²SCAN, but in the hybrids only at saddles with a narrow gap. \"HSE06, relaxed\" is no single point, but has each structure converged again in HSE06. At each charge DFT relaxed starting structures about the site, and for a full shell that stayed there a learned potential proposed more. The lowest form at the site was taken, which needn't be the lowest in the cell. Where hops were searched, it then settled, step by step, into any lower minimum that it reaches with its electrons kept, either over less than 0.2 eV or, if that minimum is no hop away, by a way no higher than its lowest hop. Values are for the settled form unless they say otherwise. Only forms with the H on metal were searched, and a hydroxyl beside trapped electrons may lie lower, as one did by 1.1 eV in r²SCAN in a cell of amorphous SnO₂. Further electrons count as the defect's if a metal within 4.2 Å of the H has a good share of them, so their trap may be a new bond beside it. Some starts at −1 moved metals, an O or the H by 1 to 3 Å to make room for one, and how fast such a form arises is unknown. The learned potential followed up only the first round of those starts, and only where that gave a new or lower form. A formation energy has the Fermi level at the conduction edge, counts O from ½O₂ and H from ½H₂ at rest, and has Kumagai and Oba's correction for a charge's images. A level (q/q′) is the Fermi level at which those charges tie. Levels are counted from the same method's conduction edge in the perfect cell, with its atoms at rest, so a negative one is in the gap and a positive one in the band. That edge is at Γ, from a 2×2×2 mesh. Electrons that spread over more than a quarter of the atoms are the band's, and give no value. Atoms' shares and charges, lengths and harmonic wavenumbers are r²SCAN's. A free energy adds the ideal gas and three modes for each atom that comes or goes, and no other change in the film's vibrations or edges. To see whether the glass itself had relaxed, each full shell's form was undone, with any missing O put back in the best of up to 25 holes. A form one hop away wasn't, and may include such a gain. It's the end of one of the lowest few hops, and others may end lower. A metal counts as bonded to O and to H within 2.65 and 2.45 Å for In and 2.75 and 2.45 Å for Hf. A bond to O is broken or made if it passes that by 0.15 Å on both sides. Coordinates are in Å from the O, the vacant site, the H or the middle of two H.", "film's_making": "The film is modelled by 6 cubic and periodic cells of 155 atoms, with no surface and no hydrogen of their own. They're fully oxidised (In at +3, Hf at +4), so no cation dopes them, and they have no carriers. A learned potential cooled each from a melt, at 30 K/ps from 1,900 to 700 K, at no pressure. Its cations began mixed at random, and cells so small can't show whether they would separate. 5 more of this film's cells were dropped for beginning to crystallise. r²SCAN relaxed the cells to zero pressure, though a cube keeps a shear stress, mostly of 1 to 2 GPa, and aged them: it put a vacancy (neutral, and +2) or a proton at each O, or a hydride beside each metal atom, relaxed, undid that and relaxed again, and kept forms that were over 0.04 eV lower with no O–O or metal–metal bond. A wider search can still find lower ones. A sputtered or ALD film isn't made so, and its structure may differ.", "known_errors": "A random sample of defects was repeated, across some tens of amorphous oxides of In or Sn with various other cations. At the same structures, 34 r²SCAN levels differed in VASP by 0.03 eV, and 70 formation energies by 0.05 (root mean squares; 2 and 4% of the gap). From each method's conduction edge, 136 levels lay on average 0.53 eV higher in r²SCAN than in the RPA with G₀W₀'s edge, and 0.38 higher in HSE06 (20 and 14% of G₀W₀'s gap). DD-PBE0's and HISS's differed from the RPA's by 2 and 4% of it (root mean squares), though their gaps are 19 and 23% wider. None of those was a one-electron level, or that of a hydroxyl's own search. The following tests are of the same methods in amorphous In–Ga–Zn oxides, and not in this film. At 34 sites r²SCAN's search was repeated with twice the effort and another seed. Of their 60 forms, 49 kept their energy within 0.05 eV. Seven came out lower, by up to 0.4 eV (about 30% of r²SCAN's gap), and four higher, by up to 0.75. Forms in five compositions were relaxed again in cells eight times as large, in r²SCAN at the lower cutoff and with no new search. Some bare vacancies then gave their electrons to the band, and fell by 0.4 to 1.5 eV (30% of r²SCAN's gap or more), so the small cell can hold forms that a film wouldn't. They were all three neutral ones whose filled level lay within 0.3 eV of the conduction edge, three of 13 from there to 0.7, and seven of nine at +1 within 0.6, but none of 13 deeper forms. With electrons kept at the defect, 39 levels moved by 0.05 eV (root mean square; 4% of that gap), and 81 formation energies by 0.06, but 20 others, in which more than five atoms move over 0.5 Å, by 0.18 (15%). Those tests were made before starts that rearrange the film were added at −1. With about twice the starts, that form's energy then stayed within 0.05 eV at 11 of 16 sites, fell at two, by up to 0.7 eV (about half of r²SCAN's gap), and rose at three, by up to 0.5. In cells eight times as large, 20 forms with two electrons trapped beside one H were relaxed again too. Five of the nine whose filled level lay over r²SCAN's conduction edge or within 0.3 eV of it gave them to the band, but none of 11 deeper ones. With their electrons kept, their levels moved by 0.05 eV (root mean square; 3% of r²SCAN's gap).", "lab_check": "Nothing that this method gives for defects in this film has been checked against measurements. Against six measured amorphous oxides with Sn or Mg, HSE06's gaps were on average 31% too narrow, and HISS's and DD-PBE0's 12 and 15% off (root mean squares). What follows is of the same method in oxides of In, Ga and Zn alone. We found no measured thermodynamic level or formation energy of this defect in an amorphous film, so those and their trends with composition are unchecked. In crystalline ZnO, r²SCAN makes H on an O site a shallow donor, as is observed. Five of hydrogen's harmonic wavenumbers in crystalline ZnO and In₂O₃ were 5.3% from measured ones in r²SCAN (root mean square, with the stretches' anharmonicity taken out), which just misses our bar of 5%. This defect's two were 8% low and 5% high. HSE06's gap of amorphous InGaZnO₄ is 21% under measured ones, and DD-PBE0's and HISS's are 8 to 9% over.", "cell": {"atoms": "In50 Hf10 O95", "side_Å": 12.53, "film's_density_g/cm³": 7.47}, "site": "cell 6, site 75 (In2Hf), an O that was chosen at random, apart from its cell's others", "that_O_in_the_perfect_film": {"its_metals_(and_how_many_O_each_has)": "In at 2.11 Å (6 O), Hf at 2.13 Å (7 O), In at 2.16 Å (6 O)", "Bader_charge_e": -1.34, "electron's_potential_energy_over_the_mean_at_O_eV": 0.01, "atoms_within_3.5_Å_xyz": "O 0.00 0.00 0.00; In -1.64 -1.27 0.40; Hf -0.08 0.13 -2.12; In 2.12 -0.28 0.29; O 1.96 -0.29 -1.85; In -1.55 1.58 1.62; O -2.08 -0.81 -1.64; O -1.64 -0.68 2.41; O 0.01 2.85 1.00; O -3.10 0.63 0.53; O 0.69 2.13 -2.36; O 2.08 -2.49 0.25; O 2.78 1.82 0.32; O -0.16 -2.21 -2.55; O -0.70 -3.32 0.36; O -1.88 1.55 -2.46"}, "cell's_gap_eV": {"r²SCAN": 1.57, "HSE06": 2.51, "DD-PBE0": 3.14, "HISS": 3.43, "HSE06, relaxed": 2.55}, "calculated_static_permittivity_in_the_correction": 18.2, "charges": [{"charge": "+1", "starting_structures": "28, of which 1 went to another place or bonding", "hydrogen_is": "H on metal", "hydrogen": [{"nearest_O_Å": 2.404, "its_metals": "Hf at 2.11 Å (6 O), In at 2.23 Å (5 O)", "Bader_charge_e": -0.57}], "has_settled_at_another_O_site": {"its_metals_(and_how_many_O_each_has)": "In at 2.08 Å (6 O), In at 2.09 Å (6 O), In at 2.21 Å (6 O), In at 2.40 Å (6 O)", "Bader_charge_e": -1.31, "electron's_potential_energy_over_the_mean_at_O_eV": 0.28}, "from_the_chosen_site_Å": 1.21, "film's_change": {"furthest_move": "O by 1.94 Å", "move_over_0.5_Å": "3 O and 1 In", "bonds_broken": "2 In–O", "bonds_made": "2 In–O and 1 Hf–O"}, "atoms_within_3.5_Å_xyz": "H 0.00 0.00 0.00; Hf 0.42 -0.85 -1.89; In -1.10 0.68 1.82; O 0.55 -1.54 1.76; In -1.09 -2.28 0.75; O -1.45 -1.82 -1.26; O -1.48 0.57 -2.16; O 1.21 1.13 -2.14; O -2.55 -0.58 0.98; In 2.52 -1.34 0.78; O -1.71 2.39 0.56; O 2.31 -1.36 -1.35; O 0.39 2.06 2.32; O 3.02 0.79 0.63; In -3.09 -0.33 -1.09; Hf -0.54 2.44 -2.29", "H's_wavenumbers_cm⁻¹": [1076, 752, 736], "formation_energy_eV": {"r²SCAN": 3.48, "HSE06": 3.48, "DD-PBE0": 3.76, "HISS": 4.2}, "of_which_the_images'_correction_in_r²SCAN_eV": 0.09, "a_lower_form_one_hop_away": {"hop": "from H on metal to a hydroxyl", "barrier_in_r²SCAN_eV": 0.92, "formation_energy_eV": {"r²SCAN": 2.43, "HSE06": 2.25, "DD-PBE0": 2.54, "HISS": 3.01, "HSE06, relaxed": 2.3}}, "formation_energy_at_the_chosen_site,_before_it_settles_eV": {"r²SCAN": 3.6, "HSE06": 3.46, "DD-PBE0": 3.76, "HISS": 4.08, "HSE06, relaxed": 3.51}, "to_add_for_a_free_energy_eV": {"for its O, against 0.2 bar of O₂": {"100 °C": -0.38}, "for its H, against 0.05 bar of H₂": {"100 °C": 0.27}, "note": "Those two gases can't be in equilibrium together. In H₂, water sets a far lower potential for O, which wasn't calculated."}}, {"charge": "0", "starting_structures": "11, of which 7 gave electrons to the conduction band", "hydrogen_is": "H on metal", "hydrogen": [{"nearest_O_Å": 2.622, "its_metals": "In at 1.95 Å (5 O), In at 2.20 Å (4 O), Hf at 2.37 Å (6 O)", "Bader_charge_e": -0.52}], "trapped_electrons": {"of_the_highest_filled_level": "In with 4 O has 27% (and gains 0.54 e), In with 6 O has 5% (and gains 0.05 e)", "closest_of_those_metals": "In–In at 3.50 Å, against 3.86 in the perfect film"}, "from_the_chosen_site_Å": 0.31, "film's_change": {"furthest_move": "O by 1.31 Å", "move_over_0.5_Å": "2 O", "bonds_broken": "3 In–O", "bonds_made": "1 In–O and 1 Hf–O"}, "trapped_electrons'_Kohn–Sham_level_eV": {"r²SCAN": 0.0, "HSE06": -0.42, "DD-PBE0": -1.03, "HISS": -0.9, "HSE06, relaxed": -0.49}, "formation_energy_eV": {"r²SCAN": 4.86, "HSE06": 4.7, "DD-PBE0": 4.71, "HISS": 5.09, "HSE06, relaxed": 4.7}}, {"charge": "−1", "starting_structures": "100, of which 60 gave electrons to the conduction band, 1 went to another place or bonding and 6 trapped their charge elsewhere in the film", "hydrogen_is": "H on metal", "hydrogen": [{"nearest_O_Å": 2.477, "its_metals": "In at 1.95 Å (5 O), Hf at 2.12 Å (6 O), In at 2.30 Å (5 O)", "Bader_charge_e": -0.56}], "trapped_electrons": {"of_the_highest_filled_level": "In with 5 O has 15% (and gains 0.51 e), In with 5 O has 13% (and gains 0.43 e)", "closest_of_those_metals": "In–In at 2.84 Å, against 3.40 in the perfect film"}, "from_the_chosen_site_Å": 0.36, "film's_change": {"furthest_move": "O by 2.10 Å", "move_over_0.5_Å": "3 O and 2 In", "bonds_broken": "7 In–O", "bonds_made": "3 In–O and 1 Hf–O"}, "atoms_within_3.5_Å_xyz": "H 0.00 0.00 0.00; In 1.76 -0.60 0.59; Hf -0.07 -0.21 -2.11; In -1.63 -1.47 0.68; O -0.01 -1.47 2.00; O 1.87 -0.62 -1.63; O -1.91 -1.13 -1.38; O -0.01 2.63 1.00; O 0.66 1.80 -2.23; In -1.75 1.65 1.69; O -2.94 0.28 0.67; O 2.69 1.42 0.47; O -1.92 1.21 -2.38; O 2.07 -2.76 0.32", "H's_wavenumbers_cm⁻¹": [1254, 1095, 732], "trapped_electrons'_Kohn–Sham_level_eV": {"r²SCAN": -0.32, "HSE06": -0.8, "DD-PBE0": -1.41, "HISS": -1.26, "HSE06, relaxed": -0.86}, "formation_energy_eV": {"r²SCAN": 5.0, "HSE06": 4.68, "DD-PBE0": 4.39, "HISS": 4.85, "HSE06, relaxed": 4.61}, "of_which_the_images'_correction_in_r²SCAN_eV": 0.04, "to_add_for_a_free_energy_eV": {"for its O, against 0.2 bar of O₂": {"100 °C": -0.38}, "for its H, against 0.05 bar of H₂": {"100 °C": 0.31}, "note": "Those two gases can't be in equilibrium together. In H₂, water sets a far lower potential for O, which wasn't calculated."}}], "level_(+1/−1)_from_the_conduction_edge_eV": {"r²SCAN": 0.76, "HSE06": 0.6, "DD-PBE0": 0.32, "HISS": 0.32}, "that_level_with_the_lower_forms_one_hop_away_eV": {"r²SCAN": 1.29, "HSE06": 1.22, "DD-PBE0": 0.92, "HISS": 0.92, "HSE06, relaxed": 1.15}, "stable_charge_at_the_conduction_edge,_before_any_hop": {"r²SCAN": "+1", "HSE06": "+1", "DD-PBE0": "+1", "HISS": "+1"}, "those_methods_agree_on_it": true, "formation_energy_of_this_site's_vacancy_with_no_H,_before_any_settling_elsewhere,_by_charge_eV": {"0": {"r²SCAN": 4.28, "HSE06": 4.05, "DD-PBE0": 4.06, "HISS": 4.56, "HSE06, relaxed": 4.05}}, "energy_of_filling_it_from_H₂,_for_each_H,_with_electrons_at_the_conduction_edge_eV": {"from charge 0 to +1": {"r²SCAN": -0.69, "HSE06": -0.59, "DD-PBE0": -0.3, "HISS": -0.48, "HSE06, relaxed": -0.54}}, "notes": ["At charge +1, relaxing in HSE06 led to another structure, with a move of 0.7 Å, so that has no value.", "At charge +1, it settled outside the places or the bonding that were searched, and the values are for where it went.", "At charge 0, in r²SCAN, HSE06 and relaxed HSE06, the highest filled level lies over the conduction edge or within 0.6 eV of it, so in a larger cell the band may take its electrons."], "note_on_the_runs": "A run of rough relaxations has up to four, with the time of all and the steps of the longest.", "run_times": ["rough r²SCAN relaxations of a search, in our DFT code, 84 runs (155 atoms): 55 to 2,355 s each on 4 vCPUs (AMD EPYC, AMD EPYC 9755, Intel Xeon).", "relaxations with a learned potential, and not DFT, 2 runs (155 atoms): 6 to 9 s each on one shared H100.", "r²SCAN relaxation and single point, in our DFT code, 7 runs (155 atoms): 297 to 1,400 s each on 8 vCPUs (AMD EPYC, AMD EPYC 9755, Intel Xeon).", "single points in HSE06, DD-PBE0, HISS, with the search for lower states, in our DFT code, 7 runs (155 atoms): 47 to 117 s each on one H100.", "HSE06 relaxation and single point, in our DFT code, 7 runs (155 atoms): 27 to 53 s each on one H100.", "r²SCAN force constants by finite differences, in our DFT code, 3 runs (155 atoms): 205 to 316 s each on 8 vCPUs (AMD EPYC, AMD EPYC 9755).", "the molecule O₂ in each method, in our DFT code (2 atoms): 53 s on one H200.", "the molecule H₂ in each method, in our DFT code (2 atoms): 69 s on one H200.", "single points in r²SCAN, HSE06, DD-PBE0, HISS, with the search for lower states, in our DFT code (155 atoms): 130 s on one H100.", "single points in HSE06, with the search for lower states, in our DFT code (155 atoms): 38 s on one H100."]}